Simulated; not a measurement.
{"material": "amorphous GaNdO₃ on 4H-SiC", "family": "amorphous insulators on GaN and silicon carbide", "design": {"channel": "4H-SiC", "host": "Nd", "guest": "Ga", "share": 0.5, "nitrogen": 0}, "what": "one periodic stack of amorphous GaNdO₃ and 4H-SiC(0001), with two interfaces", "formula": "Ga20Nd20C120H24O72Si120", "method": "Quenched from the melt with the learned potential PET-MAD, and partly relaxed in r²SCAN (our DFT code) with the channel's inner planes held. The barriers use this stack's line-up, HSE06 edges for the channel, and dielectric-dependent PBE0 edges for the vibrating glass. The channel is two mirrored halves, whose backs are capped with hydrogen and face each other across a gap.", "check_against_measurements": {"summary": "Barriers for holes were compared with 18 photoemission values from three groups, mostly of simple oxides on GaN. A change of insulator within one group's values was 0.63 eV off, against 1.03 eV for predicting no change, but among the metal oxides alone it was hardly better than predicting no change. Barriers for electrons failed the same check (1.6 eV off, no better than no change), and oxynitrides, the interface's own dipole and the other properties are unchecked.", "properties": {"barrier for holes": {"bar": "missed, with an error in a change of 0.63 eV, where 0.5 was allowed and predicting no change gives 1.03", "least_change_taken_as_resolved": "0.65 eV"}}, "failed": {"barrier for electrons": "an error in a change of 1.63 eV, against a bar of 0.50 and 1.60 for predicting no change"}}, "known_limit": "Against 12 measured cases on GaN and SiC, ten of this method's conduction edges were within about 0.8 eV, as often high as low. MgO's was about 3 eV too low, and that of an oxide of Al and Ti 1.5 eV too high. So a change in the barrier for electrons between insulators was no better than predicting none. Where our DFT code holds a lanthanide's 4f shell in the core, it uses pslibrary's PAW files with an added f projector. That projector was set by agreement with VASP, so a repeat in VASP isn't wholly independent.", "caveats": ["The learned potential treated Nd as La. DFT has Nd with its 4f shell in the core, so the edges leave out any 4f levels.", "By our own rule, a cell is partly crystallised if its cations' strongest Bragg peak is over half a perfect crystal's. Glassy ones have 0.15 to 0.4 of it, and some lie between.", "The hybrid's gaps of these glasses can miss those of real films by about 2 eV either way. Silica's is 9.9 eV against a measured 8.9 (Afanas'ev and Stesmans, 2000), and MgO's barriers on GaN are 2.3 eV for holes and 0.1 for electrons, against a measured 1.2 and 2.8 (Supardan and colleagues, 2019)."], "quench_ps": 13.8, "partly_crystallised": false, "strongest_bragg_peak_of_the_cations": 0.247, "barriers_ev": {"electrons": -0.151, "holes": 2.178}, "r2scan_gap_at_one_k_point_ev": 2.6, "largest_force_left_ev_angstrom": 0.095, "structure_from_learned_potential": {"lattice_angstrom": [[9.228, 5.328, 0.0], [-9.228, 5.328, 0.0], [0.0, 0.0, 45.903]], "sites_fractional": [["Si", 0.0047, 0.5021, 0.597], ["Si", 0.163, 0.8346, 0.5972], ["Si", 0.9985, 0.9983, 0.5966], ["Si", 0.1644, 0.3322, 0.5953], ["Si", 0.3353, 0.6679, 0.597], ["Si", 0.332, 0.1681, 0.5972], ["Si", 0.4967, 0.5003, 0.5971], ["Si", 0.6672, 0.8349, 0.5978], ["Si", 0.4989, 0.9996, 0.5977], ["Si", 0.6598, 0.3292, 0.597], ["Si", 0.8311, 0.6612, 0.5985], ["Si", 0.8324, 0.1674, 0.5968], ["C", 0.1692, 0.6699, 0.5835], ["C", 0.3333, 0.0015, 0.5841], ["C", 0.1651, 0.1647, 0.583], ["C", 0.3314, 0.4998, 0.583], ["C", 0.5014, 0.835, 0.5837], ["C", 0.4975, 0.3347, 0.5832], ["C", 0.6657, 0.6665, 0.5846], ["C", 0.8324, 0.0004, 0.5837], ["C", 0.6649, 0.1651, 0.5837], ["C", 0.8316, 0.4961, 0.5842], ["C", 0.9951, 0.8305, 0.5835], ["C", 0.9983, 0.3323, 0.583], ["Si", 0.1673, 0.6674, 0.5423], ["Si", 0.3335, 0.0003, 0.5425], ["Si", 0.1665, 0.166, 0.5419], ["Si", 0.333, 0.5001, 0.5419], ["Si", 0.5003, 0.8339, 0.5424], ["Si", 0.4996, 0.3338, 0.5421], ["Si", 0.6666, 0.6667, 0.5427], ["Si", 0.8329, 0.9999, 0.5422], ["Si", 0.6664, 0.1663, 0.5422], ["Si", 0.833, 0.4994, 0.5426], ["Si", 0.9988, 0.8326, 0.5423], ["Si", 0.9994, 0.3331, 0.5419], ["C", 0.1667, 0.5, 0.5286], ["C", 0.3333, 0.8333, 0.5286], ["C", 0.1667, 1.0, 0.5286], ["C", 0.3333, 0.3333, 0.5286], ["C", 0.5, 0.6667, 0.5286], ["C", 0.5, 0.1667, 0.5286], ["C", 0.6667, 0.5, 0.5286], ["C", 0.8333, 0.8333, 0.5286], ["C", 0.6667, 1.0, 0.5286], ["C", 0.8333, 0.3333, 0.5286], ["C", 0.0, 0.6667, 0.5286], ["C", 0.0, 0.1667, 0.5286], ["Si", 0.1667, 0.5, 0.4873], ["Si", 0.3333, 0.8333, 0.4873], ["Si", 0.1667, 1.0, 0.4873], ["Si", 0.3333, 0.3333, 0.4873], ["Si", 0.5, 0.6667, 0.4873], ["Si", 0.5, 0.1667, 0.4873], ["Si", 0.6667, 0.5, 0.4873], ["Si", 0.8333, 0.8333, 0.4873], ["Si", 0.6667, 1.0, 0.4873], ["Si", 0.8333, 0.3333, 0.4873], ["Si", 0.0, 0.6667, 0.4873], ["Si", 0.0, 0.1667, 0.4873], ["C", 0.1667, 0.6667, 0.4736], ["C", 0.3333, 0.0, 0.4736], ["C", 0.1667, 0.1667, 0.4736], ["C", 0.3333, 0.5, 0.4736], ["C", 0.5, 0.8333, 0.4736], ["C", 0.5, 0.3333, 0.4736], ["C", 0.6667, 0.6667, 0.4736], ["C", 0.8333, 0.0, 0.4736], ["C", 0.6667, 0.1667, 0.4736], ["C", 0.8333, 0.5, 0.4736], ["C", 0.0, 0.8333, 0.4736], ["C", 0.0, 0.3333, 0.4736], ["Si", 0.1667, 0.6667, 0.4324], ["Si", 0.3333, 0.0, 0.4324], ["Si", 0.1667, 0.1667, 0.4324], ["Si", 0.3333, 0.5, 0.4324], ["Si", 0.5, 0.8333, 0.4324], ["Si", 0.5, 0.3333, 0.4324], ["Si", 0.6667, 0.6667, 0.4324], ["Si", 0.8333, 0.0, 0.4324], ["Si", 0.6667, 0.1667, 0.4324], ["Si", 0.8333, 0.5, 0.4324], ["Si", 0.0, 0.8333, 0.4324], ["Si", 0.0, 0.3333, 0.4324], ["C", 1.0, 0.5, 0.4188], ["C", 0.1667, 0.8333, 0.4188], ["C", 0.0, 0.0, 0.4188], ["C", 0.1667, 0.3333, 0.4188], ["C", 0.3333, 0.6667, 0.4188], ["C", 0.3333, 0.1667, 0.4188], ["C", 0.5, 0.5, 0.4188], ["C", 0.6667, 0.8333, 0.4188], ["C", 0.5, 1.0, 0.4188], ["C", 0.6667, 0.3333, 0.4188], ["C", 0.8333, 0.6667, 0.4188], ["C", 0.8333, 0.1667, 0.4188], ["Si", 1.0, 0.5, 0.3776], ["Si", 0.1667, 0.8333, 0.3776], ["Si", 0.0, 0.0, 0.3776], ["Si", 0.1667, 0.3333, 0.3776], ["Si", 0.3333, 0.6667, 0.3776], ["Si", 0.3333, 0.1667, 0.3776], ["Si", 0.5, 0.5, 0.3776], ["Si", 0.6667, 0.8333, 0.3776], ["Si", 0.5, 1.0, 0.3776], ["Si", 0.6667, 0.3333, 0.3776], ["Si", 0.8333, 0.6667, 0.3776], ["Si", 0.8333, 0.1667, 0.3776], ["C", 0.1667, 0.6667, 0.3639], ["C", 0.3333, 0.0, 0.3639], ["C", 0.1667, 0.1667, 0.3639], ["C", 0.3333, 0.5, 0.3639], ["C", 0.5, 0.8333, 0.3639], ["C", 0.5, 0.3333, 0.3639], ["C", 0.6667, 0.6667, 0.3639], ["C", 0.8333, 0.0, 0.3639], ["C", 0.6667, 0.1667, 0.3639], ["C", 0.8333, 0.5, 0.3639], ["C", 0.0, 0.8333, 0.3639], ["C", 0.0, 0.3333, 0.3639], ["H", 0.1667, 0.6667, 0.3405], ["H", 0.3333, 0.0, 0.3405], ["H", 0.1667, 0.1667, 0.3405], ["H", 0.3333, 0.5, 0.3405], ["H", 0.5, 0.8333, 0.3405], ["H", 0.5, 0.3333, 0.3405], ["H", 0.6667, 0.6667, 0.3405], ["H", 0.8333, 0.0, 0.3405], ["H", 0.6667, 0.1667, 0.3405], ["H", 0.8333, 0.5, 0.3405], ["H", 0.0, 0.8333, 0.3405], ["H", 0.0, 0.3333, 0.3405], ["Si", 0.0016, 0.505, 0.9996], ["Si", 0.1654, 0.8317, 0.9984], ["Si", 0.0057, 0.0024, 0.0007], ["Si", 0.1736, 0.3318, 0.9996], ["Si", 0.3308, 0.6643, 0.9991], ["Si", 0.3339, 0.1643, 0.9995], ["Si", 0.5043, 0.5003, 0.9995], ["Si", 0.6638, 0.8313, 0.9994], ["Si", 0.4973, 0.997, 0.0002], ["Si", 0.6668, 0.3365, 0.0019], ["Si", 0.8339, 0.6695, 0.0001], ["Si", 0.8355, 0.168, 0.9993], ["C", 0.1671, 0.668, 0.0136], ["C", 0.332, 0.9975, 0.0131], ["C", 0.17, 0.1669, 0.0144], ["C", 0.3365, 0.5001, 0.013], ["C", 0.4986, 0.832, 0.0133], ["C", 0.4992, 0.3324, 0.0139], ["C", 0.6676, 0.6677, 0.0137], ["C", 0.8342, 0.0004, 0.0125], ["C", 0.6674, 0.1668, 0.0131], ["C", 0.834, 0.5023, 0.0139], ["C", 0.001, 0.8334, 0.0134], ["C", 0.0036, 0.335, 0.0119], ["Si", 0.1669, 0.6672, 0.0546], ["Si", 0.3326, 0.9991, 0.0546], ["Si", 0.1675, 0.1669, 0.0551], ["Si", 0.334, 0.5, 0.0545], ["Si", 0.4994, 0.8328, 0.0547], ["Si", 0.4994, 0.3332, 0.055], ["Si", 0.6668, 0.6669, 0.0548], ["Si", 0.8333, 0.0001, 0.0545], ["Si", 0.6668, 0.1665, 0.0549], ["Si", 0.8337, 0.5008, 0.0551], ["Si", 0.0003, 0.8331, 0.0547], ["Si", 0.0009, 0.3337, 0.0543], ["C", 0.1667, 0.5, 0.0684], ["C", 0.3333, 0.8333, 0.0684], ["C", 0.1667, 1.0, 0.0684], ["C", 0.3333, 0.3333, 0.0684], ["C", 0.5, 0.6667, 0.0684], ["C", 0.5, 0.1667, 0.0684], ["C", 0.6667, 0.5, 0.0684], ["C", 0.8333, 0.8333, 0.0684], ["C", 0.6667, 1.0, 0.0684], ["C", 0.8333, 0.3333, 0.0684], ["C", 0.0, 0.6667, 0.0684], ["C", 0.0, 0.1667, 0.0684], ["Si", 0.1667, 0.5, 0.1097], ["Si", 0.3333, 0.8333, 0.1097], ["Si", 0.1667, 1.0, 0.1097], ["Si", 0.3333, 0.3333, 0.1097], ["Si", 0.5, 0.6667, 0.1097], ["Si", 0.5, 0.1667, 0.1097], ["Si", 0.6667, 0.5, 0.1097], ["Si", 0.8333, 0.8333, 0.1097], ["Si", 0.6667, 1.0, 0.1097], ["Si", 0.8333, 0.3333, 0.1097], ["Si", 0.0, 0.6667, 0.1097], ["Si", 0.0, 0.1667, 0.1097], ["C", 0.1667, 0.6667, 0.1234], ["C", 0.3333, 0.0, 0.1234], ["C", 0.1667, 0.1667, 0.1234], ["C", 0.3333, 0.5, 0.1234], ["C", 0.5, 0.8333, 0.1234], ["C", 0.5, 0.3333, 0.1234], ["C", 0.6667, 0.6667, 0.1234], ["C", 0.8333, 0.0, 0.1234], ["C", 0.6667, 0.1667, 0.1234], ["C", 0.8333, 0.5, 0.1234], ["C", 0.0, 0.8333, 0.1234], ["C", 0.0, 0.3333, 0.1234], ["Si", 0.1667, 0.6667, 0.1646], ["Si", 0.3333, 0.0, 0.1646], ["Si", 0.1667, 0.1667, 0.1646], ["Si", 0.3333, 0.5, 0.1646], ["Si", 0.5, 0.8333, 0.1646], ["Si", 0.5, 0.3333, 0.1646], ["Si", 0.6667, 0.6667, 0.1646], ["Si", 0.8333, 0.0, 0.1646], ["Si", 0.6667, 0.1667, 0.1646], ["Si", 0.8333, 0.5, 0.1646], ["Si", 0.0, 0.8333, 0.1646], ["Si", 0.0, 0.3333, 0.1646], ["C", 1.0, 0.5, 0.1781], ["C", 0.1667, 0.8333, 0.1781], ["C", 0.0, 0.0, 0.1781], ["C", 0.1667, 0.3333, 0.1781], ["C", 0.3333, 0.6667, 0.1781], ["C", 0.3333, 0.1667, 0.1781], ["C", 0.5, 0.5, 0.1781], ["C", 0.6667, 0.8333, 0.1781], ["C", 0.5, 1.0, 0.1781], ["C", 0.6667, 0.3333, 0.1781], ["C", 0.8333, 0.6667, 0.1781], ["C", 0.8333, 0.1667, 0.1781], ["Si", 1.0, 0.5, 0.2194], ["Si", 0.1667, 0.8333, 0.2194], ["Si", 0.0, 0.0, 0.2194], ["Si", 0.1667, 0.3333, 0.2194], ["Si", 0.3333, 0.6667, 0.2194], ["Si", 0.3333, 0.1667, 0.2194], ["Si", 0.5, 0.5, 0.2194], ["Si", 0.6667, 0.8333, 0.2194], ["Si", 0.5, 1.0, 0.2194], ["Si", 0.6667, 0.3333, 0.2194], ["Si", 0.8333, 0.6667, 0.2194], ["Si", 0.8333, 0.1667, 0.2194], ["C", 0.1667, 0.6667, 0.2331], ["C", 0.3333, 0.0, 0.2331], ["C", 0.1667, 0.1667, 0.2331], ["C", 0.3333, 0.5, 0.2331], ["C", 0.5, 0.8333, 0.2331], ["C", 0.5, 0.3333, 0.2331], ["C", 0.6667, 0.6667, 0.2331], ["C", 0.8333, 0.0, 0.2331], ["C", 0.6667, 0.1667, 0.2331], ["C", 0.8333, 0.5, 0.2331], ["C", 0.0, 0.8333, 0.2331], ["C", 0.0, 0.3333, 0.2331], ["H", 0.1667, 0.6667, 0.2565], ["H", 0.3333, 0.0, 0.2565], ["H", 0.1667, 0.1667, 0.2565], ["H", 0.3333, 0.5, 0.2565], ["H", 0.5, 0.8333, 0.2565], ["H", 0.5, 0.3333, 0.2565], ["H", 0.6667, 0.6667, 0.2565], ["H", 0.8333, 0.0, 0.2565], ["H", 0.6667, 0.1667, 0.2565], ["H", 0.8333, 0.5, 0.2565], ["H", 0.0, 0.8333, 0.2565], ["H", 0.0, 0.3333, 0.2565], ["O", 0.4353, 0.1254, 0.7495], ["O", 0.0059, 0.415, 0.6993], ["Ga", 0.7602, 0.8407, 0.8318], ["Ga", 0.4814, 0.1605, 0.6591], ["O", 0.5186, 0.7801, 0.7756], ["Ga", 0.6192, 0.9451, 0.8673], ["O", 0.7166, 0.39, 0.7718], ["Nd", 0.3752, 0.0545, 0.7989], ["O", 0.9973, 0.3774, 0.7998], ["O", 0.151, 0.6877, 0.9112], ["O", 0.9962, 0.9514, 0.7219], ["Nd", 0.9074, 0.8172, 0.6706], ["O", 0.6323, 0.1063, 0.7875], ["O", 0.0207, 0.5046, 0.6319], ["O", 0.502, 0.0042, 0.6344], ["O", 0.8259, 0.1722, 0.9625], ["O", 0.9946, 0.0029, 0.6328], ["O", 0.3385, 0.1837, 0.6331], ["O", 0.501, 0.0061, 0.964], ["Ga", 0.9211, 0.0777, 0.721], ["O", 0.3382, 0.0226, 0.6852], ["O", 0.6647, 0.338, 0.9653], ["O", 0.7383, 0.668, 0.7575], ["O", 0.1484, 0.8171, 0.7948], ["O", 0.2841, 0.1457, 0.9056], ["Ga", 0.1637, 0.3858, 0.7032], ["O", 0.5982, 0.8775, 0.8287], ["Ga", 0.7972, 0.5416, 0.7462], ["Ga", 0.7466, 0.2778, 0.8847], ["Nd", 0.4565, 0.6414, 0.9274], ["O", 0.0336, 0.1456, 0.9164], ["O", 0.1859, 0.0926, 0.776], ["O", 0.8286, 0.6489, 0.6341], ["Ga", 0.3243, 0.3411, 0.6553], ["O", 0.0276, 0.6886, 0.6874], ["O", 0.1505, 0.2239, 0.6804], ["O", 0.6963, 0.1343, 0.8562], ["Ga", 0.5672, 0.4722, 0.7015], ["Nd", 0.5037, 0.7048, 0.7261], ["O", 0.8329, 0.6697, 0.9636], ["O", 0.4821, 0.281, 0.8185], ["Nd", 0.2754, 0.7981, 0.6663], ["Nd", 0.8414, 0.9201, 0.9305], ["O", 0.2734, 0.4712, 0.8993], ["Ga", 0.999, 0.1605, 0.6522], ["Ga", 0.0909, 0.7945, 0.8333], ["O", 0.3547, 0.6755, 0.6326], ["O", 0.6783, 0.3827, 0.8641], ["Ga", 0.1882, 0.1643, 0.9414], ["Nd", 0.0489, 0.378, 0.93], ["Ga", 0.4614, 0.689, 0.8135], ["Nd", 0.6555, 0.1911, 0.7356], ["Nd", 0.9731, 0.8632, 0.7715], ["Nd", 0.3309, 0.9386, 0.9194], ["Nd", 0.072, 0.0363, 0.8727], ["Nd", 0.841, 0.4295, 0.6634], ["Ga", 0.0699, 0.597, 0.716], ["O", 0.7261, 0.4478, 0.7111], ["Nd", 0.8154, 0.6277, 0.8764], ["O", 0.1548, 0.8426, 0.6322], ["Ga", 0.0042, 0.6761, 0.9378], ["O", 0.453, 0.309, 0.6806], ["O", 0.853, 0.0481, 0.6816], ["O", 0.5231, 0.5024, 0.9638], ["O", 0.9865, 0.6027, 0.8433], ["O", 0.5957, 0.5343, 0.9072], ["O", 0.7484, 0.0151, 0.7419], ["O", 0.1572, 0.8271, 0.9624], ["O", 0.6145, 0.1638, 0.9124], ["O", 0.8359, 0.5165, 0.9193], ["O", 0.2023, 0.2396, 0.8452], ["Ga", 0.6668, 0.0125, 0.6621], ["O", 0.3286, 0.1554, 0.9639], ["O", 0.6391, 0.3114, 0.6325], ["O", 0.6487, 0.1639, 0.6807], ["O", 0.4581, 0.4524, 0.7344], ["O", 0.6674, 0.8384, 0.6344], ["O", 0.6401, 0.6561, 0.6858], ["O", 0.5243, 0.8348, 0.6813], ["O", 0.972, 0.8188, 0.91], ["O", 0.0859, 0.252, 0.7348], ["O", 0.4787, 0.8446, 0.8945], ["O", 0.9444, 0.363, 0.8849], ["Nd", 0.7683, 0.3175, 0.8181], ["O", 0.3386, 0.5045, 0.6828], ["Ga", 0.6792, 0.5015, 0.9419], ["Nd", 0.4273, 0.3373, 0.8706], ["O", 0.1601, 0.3212, 0.6313], ["O", 0.2976, 0.6874, 0.8267], ["O", 0.2494, 0.6343, 0.7292], ["O", 0.6563, 0.8246, 0.9639], ["O", 0.4814, 0.5027, 0.6334], ["Nd", 0.2656, 0.1409, 0.721], ["Ga", 0.6592, 0.1731, 0.95], ["Ga", 0.6812, 0.9652, 0.7828], ["O", 0.9938, 0.6291, 0.7493], ["O", 0.1851, 0.3207, 0.9637], ["O", 0.8461, 0.9724, 0.7988], ["O", 0.8364, 0.1659, 0.6337], ["O", 0.3282, 0.4926, 0.7938], ["O", 0.0003, 0.5176, 0.9643], ["Ga", 0.5081, 0.6738, 0.656], ["O", 0.9332, 0.8312, 0.8345], ["Nd", 0.1704, 0.5751, 0.869], ["O", 0.7748, 0.8989, 0.8727], ["Nd", 0.1248, 0.2527, 0.7985], ["Nd", 0.1667, 0.6034, 0.7828], ["Nd", 0.5329, 0.4648, 0.7848], ["O", 0.2276, 0.9446, 0.8546], ["O", 0.6075, 0.6398, 0.8263], ["O", 0.3241, 0.6562, 0.964], ["O", 0.0221, 0.013, 0.9652]]}, "structure_after_r2scan": {"lattice_angstrom": [[9.228, 5.328, 0.0], [-9.228, 5.328, 0.0], [0.0, 0.0, 45.903]], "sites_fractional": [["Si", 0.0031, 0.5009, 0.5976], ["Si", 0.1629, 0.8341, 0.5974], ["Si", 0.9981, 0.9971, 0.5968], ["Si", 0.164, 0.3318, 0.5957], ["Si", 0.3341, 0.6676, 0.5977], ["Si", 0.3323, 0.1683, 0.5975], ["Si", 0.4961, 0.5003, 0.5976], ["Si", 0.6666, 0.8345, 0.5982], ["Si", 0.4985, 0.9996, 0.5983], ["Si", 0.6605, 0.3297, 0.5978], ["Si", 0.831, 0.6608, 0.5991], ["Si", 0.832, 0.1669, 0.5972], ["C", 0.168, 0.6687, 0.5838], ["C", 0.3332, 0.0014, 0.5843], ["C", 0.1649, 0.1644, 0.5833], ["C", 0.331, 0.4998, 0.5834], ["C", 0.5006, 0.8346, 0.5841], ["C", 0.498, 0.335, 0.5837], ["C", 0.6655, 0.6662, 0.5851], ["C", 0.8322, 0.9999, 0.5839], ["C", 0.6647, 0.1652, 0.5842], ["C", 0.8312, 0.4963, 0.5845], ["C", 0.995, 0.83, 0.5838], ["C", 0.9981, 0.332, 0.5833], ["Si", 0.1672, 0.6671, 0.5426], ["Si", 0.3336, 0.0003, 0.5427], ["Si", 0.1664, 0.1658, 0.5421], ["Si", 0.3329, 0.5001, 0.5422], ["Si", 0.5001, 0.8339, 0.5426], ["Si", 0.4998, 0.334, 0.5424], ["Si", 0.6665, 0.6665, 0.5429], ["Si", 0.8328, 0.9997, 0.5424], ["Si", 0.6664, 0.1663, 0.5425], ["Si", 0.8328, 0.4993, 0.5428], ["Si", 0.9986, 0.8323, 0.5425], ["Si", 0.9993, 0.3329, 0.5421], ["C", 0.1667, 0.5, 0.5286], ["C", 0.3333, 0.8333, 0.5286], ["C", 0.1667, 1.0, 0.5286], ["C", 0.3333, 0.3333, 0.5286], ["C", 0.5, 0.6667, 0.5286], ["C", 0.5, 0.1667, 0.5286], ["C", 0.6667, 0.5, 0.5286], ["C", 0.8333, 0.8333, 0.5286], ["C", 0.6667, 1.0, 0.5286], ["C", 0.8333, 0.3333, 0.5286], ["C", 0.0, 0.6667, 0.5286], ["C", 0.0, 0.1667, 0.5286], ["Si", 0.1667, 0.5, 0.4873], ["Si", 0.3333, 0.8333, 0.4873], ["Si", 0.1667, 1.0, 0.4873], ["Si", 0.3333, 0.3333, 0.4873], ["Si", 0.5, 0.6667, 0.4873], ["Si", 0.5, 0.1667, 0.4873], ["Si", 0.6667, 0.5, 0.4873], ["Si", 0.8333, 0.8333, 0.4873], ["Si", 0.6667, 1.0, 0.4873], ["Si", 0.8333, 0.3333, 0.4873], ["Si", 0.0, 0.6667, 0.4873], ["Si", 0.0, 0.1667, 0.4873], ["C", 0.1667, 0.6667, 0.4736], ["C", 0.3333, 0.0, 0.4736], ["C", 0.1667, 0.1667, 0.4736], ["C", 0.3333, 0.5, 0.4736], ["C", 0.5, 0.8333, 0.4736], ["C", 0.5, 0.3333, 0.4736], ["C", 0.6667, 0.6667, 0.4736], ["C", 0.8333, 0.0, 0.4736], ["C", 0.6667, 0.1667, 0.4736], ["C", 0.8333, 0.5, 0.4736], ["C", 0.0, 0.8333, 0.4736], ["C", 0.0, 0.3333, 0.4736], ["Si", 0.1667, 0.6667, 0.4324], ["Si", 0.3333, 0.0, 0.4324], ["Si", 0.1667, 0.1667, 0.4324], ["Si", 0.3333, 0.5, 0.4324], ["Si", 0.5, 0.8333, 0.4324], ["Si", 0.5, 0.3333, 0.4324], ["Si", 0.6667, 0.6667, 0.4324], ["Si", 0.8333, 0.0, 0.4324], ["Si", 0.6667, 0.1667, 0.4324], ["Si", 0.8333, 0.5, 0.4324], ["Si", 0.0, 0.8333, 0.4324], ["Si", 0.0, 0.3333, 0.4324], ["C", 1.0, 0.5, 0.4188], ["C", 0.1667, 0.8333, 0.4188], ["C", 0.0, 0.0, 0.4188], ["C", 0.1667, 0.3333, 0.4188], ["C", 0.3333, 0.6667, 0.4188], ["C", 0.3333, 0.1667, 0.4188], ["C", 0.5, 0.5, 0.4188], ["C", 0.6667, 0.8333, 0.4188], ["C", 0.5, 1.0, 0.4188], ["C", 0.6667, 0.3333, 0.4188], ["C", 0.8333, 0.6667, 0.4188], ["C", 0.8333, 0.1667, 0.4188], ["Si", 1.0, 0.5, 0.3776], ["Si", 0.1667, 0.8333, 0.3776], ["Si", 0.0, 0.0, 0.3776], ["Si", 0.1667, 0.3333, 0.3776], ["Si", 0.3333, 0.6667, 0.3776], ["Si", 0.3333, 0.1667, 0.3776], ["Si", 0.5, 0.5, 0.3776], ["Si", 0.6667, 0.8333, 0.3776], ["Si", 0.5, 1.0, 0.3776], ["Si", 0.6667, 0.3333, 0.3776], ["Si", 0.8333, 0.6667, 0.3776], ["Si", 0.8333, 0.1667, 0.3776], ["C", 0.1667, 0.6667, 0.3639], ["C", 0.3333, 0.0, 0.3639], ["C", 0.1667, 0.1667, 0.3639], ["C", 0.3333, 0.5, 0.3639], ["C", 0.5, 0.8333, 0.3639], ["C", 0.5, 0.3333, 0.3639], ["C", 0.6667, 0.6667, 0.3639], ["C", 0.8333, 0.0, 0.3639], ["C", 0.6667, 0.1667, 0.3639], ["C", 0.8333, 0.5, 0.3639], ["C", 0.0, 0.8333, 0.3639], ["C", 0.0, 0.3333, 0.3639], ["H", 0.1667, 0.6667, 0.3405], ["H", 0.3333, 0.0, 0.3405], ["H", 0.1667, 0.1667, 0.3405], ["H", 0.3333, 0.5, 0.3405], ["H", 0.5, 0.8333, 0.3405], ["H", 0.5, 0.3333, 0.3405], ["H", 0.6667, 0.6667, 0.3405], ["H", 0.8333, 0.0, 0.3405], ["H", 0.6667, 0.1667, 0.3405], ["H", 0.8333, 0.5, 0.3405], ["H", 0.0, 0.8333, 0.3405], ["H", 0.0, 0.3333, 0.3405], ["Si", 0.0016, 0.5048, 0.9988], ["Si", 0.1653, 0.8317, 0.9984], ["Si", 0.0046, 0.0014, 0.0004], ["Si", 0.1733, 0.331, 0.9996], ["Si", 0.3312, 0.6644, 0.9987], ["Si", 0.3336, 0.1637, 0.9994], ["Si", 0.504, 0.5007, 0.999], ["Si", 0.6642, 0.8313, 0.9985], ["Si", 0.4983, 0.9977, 0.0002], ["Si", 0.6669, 0.337, 0.0014], ["Si", 0.8337, 0.6689, 0.9997], ["Si", 0.8355, 0.1681, 0.999], ["C", 0.1671, 0.6676, 0.0133], ["C", 0.3325, 0.9975, 0.0131], ["C", 0.1694, 0.1659, 0.0143], ["C", 0.3363, 0.5, 0.0128], ["C", 0.4993, 0.8322, 0.0129], ["C", 0.499, 0.3325, 0.0135], ["C", 0.6676, 0.6677, 0.0133], ["C", 0.8338, 0.0002, 0.0122], ["C", 0.6678, 0.1676, 0.0129], ["C", 0.8343, 0.5021, 0.0136], ["C", 0.0007, 0.833, 0.0132], ["C", 0.0035, 0.335, 0.0116], ["Si", 0.1668, 0.6671, 0.0543], ["Si", 0.3326, 0.9989, 0.0545], ["Si", 0.1674, 0.1666, 0.055], ["Si", 0.3341, 0.5, 0.0543], ["Si", 0.4995, 0.8327, 0.0544], ["Si", 0.4993, 0.3332, 0.0547], ["Si", 0.6667, 0.6669, 0.0545], ["Si", 0.8332, 0.9999, 0.0542], ["Si", 0.6669, 0.1667, 0.0547], ["Si", 0.8338, 0.5009, 0.0548], ["Si", 0.0001, 0.8329, 0.0546], ["Si", 0.0009, 0.3338, 0.054], ["C", 0.1667, 0.5, 0.0684], ["C", 0.3333, 0.8333, 0.0684], ["C", 0.1667, 1.0, 0.0684], ["C", 0.3333, 0.3333, 0.0684], ["C", 0.5, 0.6667, 0.0684], ["C", 0.5, 0.1667, 0.0684], ["C", 0.6667, 0.5, 0.0684], ["C", 0.8333, 0.8333, 0.0684], ["C", 0.6667, 1.0, 0.0684], ["C", 0.8333, 0.3333, 0.0684], ["C", 0.0, 0.6667, 0.0684], ["C", 0.0, 0.1667, 0.0684], ["Si", 0.1667, 0.5, 0.1097], ["Si", 0.3333, 0.8333, 0.1097], ["Si", 0.1667, 1.0, 0.1097], ["Si", 0.3333, 0.3333, 0.1097], ["Si", 0.5, 0.6667, 0.1097], ["Si", 0.5, 0.1667, 0.1097], ["Si", 0.6667, 0.5, 0.1097], ["Si", 0.8333, 0.8333, 0.1097], ["Si", 0.6667, 1.0, 0.1097], ["Si", 0.8333, 0.3333, 0.1097], ["Si", 0.0, 0.6667, 0.1097], ["Si", 0.0, 0.1667, 0.1097], ["C", 0.1667, 0.6667, 0.1234], ["C", 0.3333, 0.0, 0.1234], ["C", 0.1667, 0.1667, 0.1234], ["C", 0.3333, 0.5, 0.1234], ["C", 0.5, 0.8333, 0.1234], ["C", 0.5, 0.3333, 0.1234], ["C", 0.6667, 0.6667, 0.1234], ["C", 0.8333, 0.0, 0.1234], ["C", 0.6667, 0.1667, 0.1234], ["C", 0.8333, 0.5, 0.1234], ["C", 0.0, 0.8333, 0.1234], ["C", 0.0, 0.3333, 0.1234], ["Si", 0.1667, 0.6667, 0.1646], ["Si", 0.3333, 0.0, 0.1646], ["Si", 0.1667, 0.1667, 0.1646], ["Si", 0.3333, 0.5, 0.1646], ["Si", 0.5, 0.8333, 0.1646], ["Si", 0.5, 0.3333, 0.1646], ["Si", 0.6667, 0.6667, 0.1646], ["Si", 0.8333, 0.0, 0.1646], ["Si", 0.6667, 0.1667, 0.1646], ["Si", 0.8333, 0.5, 0.1646], ["Si", 0.0, 0.8333, 0.1646], ["Si", 0.0, 0.3333, 0.1646], ["C", 1.0, 0.5, 0.1781], ["C", 0.1667, 0.8333, 0.1781], ["C", 0.0, 0.0, 0.1781], ["C", 0.1667, 0.3333, 0.1781], ["C", 0.3333, 0.6667, 0.1781], ["C", 0.3333, 0.1667, 0.1781], ["C", 0.5, 0.5, 0.1781], ["C", 0.6667, 0.8333, 0.1781], ["C", 0.5, 1.0, 0.1781], ["C", 0.6667, 0.3333, 0.1781], ["C", 0.8333, 0.6667, 0.1781], ["C", 0.8333, 0.1667, 0.1781], ["Si", 1.0, 0.5, 0.2194], ["Si", 0.1667, 0.8333, 0.2194], ["Si", 0.0, 0.0, 0.2194], ["Si", 0.1667, 0.3333, 0.2194], ["Si", 0.3333, 0.6667, 0.2194], ["Si", 0.3333, 0.1667, 0.2194], ["Si", 0.5, 0.5, 0.2194], ["Si", 0.6667, 0.8333, 0.2194], ["Si", 0.5, 1.0, 0.2194], ["Si", 0.6667, 0.3333, 0.2194], ["Si", 0.8333, 0.6667, 0.2194], ["Si", 0.8333, 0.1667, 0.2194], ["C", 0.1667, 0.6667, 0.2331], ["C", 0.3333, 0.0, 0.2331], ["C", 0.1667, 0.1667, 0.2331], ["C", 0.3333, 0.5, 0.2331], ["C", 0.5, 0.8333, 0.2331], ["C", 0.5, 0.3333, 0.2331], ["C", 0.6667, 0.6667, 0.2331], ["C", 0.8333, 0.0, 0.2331], ["C", 0.6667, 0.1667, 0.2331], ["C", 0.8333, 0.5, 0.2331], ["C", 0.0, 0.8333, 0.2331], ["C", 0.0, 0.3333, 0.2331], ["H", 0.1667, 0.6667, 0.2565], ["H", 0.3333, 0.0, 0.2565], ["H", 0.1667, 0.1667, 0.2565], ["H", 0.3333, 0.5, 0.2565], ["H", 0.5, 0.8333, 0.2565], ["H", 0.5, 0.3333, 0.2565], ["H", 0.6667, 0.6667, 0.2565], ["H", 0.8333, 0.0, 0.2565], ["H", 0.6667, 0.1667, 0.2565], ["H", 0.8333, 0.5, 0.2565], ["H", 0.0, 0.8333, 0.2565], ["H", 0.0, 0.3333, 0.2565], ["O", 0.4248, 0.1139, 0.748], ["O", 0.0058, 0.4169, 0.6989], ["Ga", 0.76, 0.8438, 0.8321], ["Ga", 0.4802, 0.161, 0.66], ["O", 0.519, 0.775, 0.7756], ["Ga", 0.6233, 0.9474, 0.8692], ["O", 0.7082, 0.3811, 0.772], ["Nd", 0.3682, 0.057, 0.7976], ["O", 0.9956, 0.3757, 0.8018], ["O", 0.1542, 0.7055, 0.9102], ["O", 0.9948, 0.9483, 0.7231], ["Nd", 0.9038, 0.816, 0.6704], ["O", 0.6234, 0.0979, 0.7877], ["O", 0.0138, 0.5003, 0.6325], ["O", 0.5005, 0.0038, 0.6352], ["O", 0.8271, 0.1734, 0.9619], ["O", 0.9928, 0.9982, 0.6332], ["O", 0.3404, 0.1852, 0.6335], ["O", 0.5042, 0.0094, 0.9639], ["Ga", 0.917, 0.0732, 0.7212], ["O", 0.3317, 0.0224, 0.6851], ["O", 0.6648, 0.3391, 0.9648], ["O", 0.7485, 0.6665, 0.7625], ["O", 0.1463, 0.8145, 0.7941], ["O", 0.2843, 0.1307, 0.9053], ["Ga", 0.1571, 0.379, 0.7029], ["O", 0.5944, 0.8728, 0.8311], ["Ga", 0.798, 0.5387, 0.7479], ["Ga", 0.7539, 0.2852, 0.8849], ["Nd", 0.4579, 0.6415, 0.9276], ["O", 0.0386, 0.1455, 0.9158], ["O", 0.1859, 0.0999, 0.7768], ["O", 0.8289, 0.6482, 0.6348], ["Ga", 0.324, 0.3397, 0.6556], ["O", 0.0298, 0.691, 0.6877], ["O", 0.1494, 0.2196, 0.6803], ["O", 0.7025, 0.136, 0.857], ["Ga", 0.5697, 0.4744, 0.7025], ["Nd", 0.4866, 0.693, 0.7261], ["O", 0.8331, 0.6685, 0.9631], ["O", 0.4854, 0.2804, 0.8184], ["Nd", 0.2736, 0.8015, 0.6664], ["Nd", 0.8445, 0.9236, 0.9301], ["O", 0.2601, 0.4827, 0.903], ["Ga", 0.9969, 0.1568, 0.652], ["Ga", 0.0956, 0.8022, 0.8331], ["O", 0.3512, 0.6763, 0.6335], ["O", 0.6873, 0.3852, 0.8621], ["Ga", 0.1864, 0.1602, 0.9416], ["Nd", 0.0536, 0.3769, 0.9311], ["Ga", 0.4601, 0.6887, 0.8143], ["Nd", 0.6488, 0.1908, 0.7361], ["Nd", 0.975, 0.8687, 0.7728], ["Nd", 0.3368, 0.9409, 0.9234], ["Nd", 0.0769, 0.035, 0.8732], ["Nd", 0.8401, 0.4313, 0.6644], ["Ga", 0.0696, 0.5973, 0.7167], ["O", 0.7286, 0.4493, 0.7119], ["Nd", 0.8096, 0.6317, 0.8755], ["O", 0.1553, 0.8409, 0.6323], ["Ga", 0.0021, 0.6785, 0.9367], ["O", 0.4507, 0.3092, 0.6823], ["O", 0.8508, 0.0389, 0.6816], ["O", 0.5222, 0.5039, 0.9631], ["O", 0.9893, 0.6161, 0.846], ["O", 0.5859, 0.5248, 0.9054], ["O", 0.7445, 0.022, 0.7411], ["O", 0.1577, 0.8282, 0.9623], ["O", 0.6147, 0.1734, 0.912], ["O", 0.8329, 0.5209, 0.9178], ["O", 0.2091, 0.2456, 0.8472], ["Ga", 0.6637, 0.0111, 0.663], ["O", 0.3277, 0.1522, 0.9637], ["O", 0.643, 0.3142, 0.6336], ["O", 0.6489, 0.165, 0.6819], ["O", 0.4694, 0.4626, 0.7362], ["O", 0.6658, 0.8375, 0.6348], ["O", 0.6415, 0.6591, 0.6865], ["O", 0.517, 0.8319, 0.682], ["O", 0.9636, 0.8183, 0.9089], ["O", 0.0836, 0.2464, 0.7341], ["O", 0.4912, 0.8517, 0.8983], ["O", 0.9499, 0.3672, 0.8865], ["Nd", 0.7575, 0.3026, 0.8177], ["O", 0.3361, 0.503, 0.6848], ["Ga", 0.6766, 0.5006, 0.941], ["Nd", 0.434, 0.3151, 0.8704], ["O", 0.1594, 0.3196, 0.6317], ["O", 0.292, 0.6785, 0.8276], ["O", 0.2475, 0.6357, 0.7314], ["O", 0.6589, 0.8256, 0.9629], ["O", 0.4798, 0.5033, 0.6342], ["Nd", 0.2584, 0.1365, 0.721], ["Ga", 0.6619, 0.1762, 0.9494], ["Ga", 0.6787, 0.9621, 0.7811], ["O", 0.9931, 0.6198, 0.7507], ["O", 0.1841, 0.3176, 0.9638], ["O", 0.8407, 0.9667, 0.7978], ["O", 0.8353, 0.1636, 0.6342], ["O", 0.3287, 0.4911, 0.7937], ["O", 0.0001, 0.5163, 0.9633], ["Ga", 0.5077, 0.6763, 0.6564], ["O", 0.9364, 0.8399, 0.8355], ["Nd", 0.1622, 0.5772, 0.8706], ["O", 0.78, 0.9021, 0.874], ["Nd", 0.1357, 0.2615, 0.8017], ["Nd", 0.162, 0.5982, 0.7841], ["Nd", 0.5395, 0.4723, 0.7864], ["O", 0.2389, 0.969, 0.8491], ["O", 0.6117, 0.6403, 0.8263], ["O", 0.3263, 0.6577, 0.9636], ["O", 0.0196, 0.0108, 0.9648]]}, "definitions": "The barrier for holes is the channel's valence edge less the insulator's, and that for electrons is the insulator's conduction edge less the channel's. By our own rule, the glass's valence edge passes over one filled level for every 20 anions, which in oxides usually puts it 0.2 to 0.7 eV under the highest, and with nitrogen can put it further. Its conduction edge passes over up to as many empty levels that are spread over fewer than ten atoms.", "run_times": ["r²SCAN and HSE06 on the channel's crystal in our DFT code (8 atoms): 8 s on 16 vCPUs (Intel Xeon).", "melt, quench and vibrations of the glass with PET-MAD, 6 runs (105 atoms): 993 to 2,172 s each on 4 vCPUs (AMD EPYC, Intel Xeon).", "r²SCAN relaxation of the glass in our DFT code, 6 runs (105 atoms): 308 to 794 s each on 16 vCPUs (AMD EPYC, Intel Xeon).", "levels of the glass in our DFT code, once with HSE06 and twice with dielectric-dependent PBE0, 6 runs (105 atoms): 303 to 572 s each on 16 vCPUs (AMD EPYC, Intel Xeon).", "melt and quench of the insulator on the channel with PET-MAD, 10 runs (280 atoms): 1,232 to 1,582 s each on 16 vCPUs (AMD EPYC).", "r²SCAN relaxation of the stack in our DFT code, 10 runs (376 atoms): 237 to 1,007 s each on 16 vCPUs (Intel Xeon)."]}